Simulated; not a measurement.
{"formula": "CaLa3Au2", "space_group": "Pmc2_1", "property": "Mössbauer parameters", "of": {"nucleus": "197Au"}, "method": {"name": "r²SCAN", "program": "dft", "known_error": "Those of linear gold(I) were 11 to 38% too small, and those of square-planar gold(III) up to 1.9 mm/s off, most of all where the measured one is near zero."}, "notes": ["Spin–orbit coupling is left out, which can move the gradients at and beside Au. In our tests it moved some heavy elements' by next to nothing, and Bi's in Bi₂Se₃ by over half.", "The line was fitted to shifts from −1.47 to +2.45 mm/s, so one outside that range may be further off."], "values": {"sites": {"Au1": {"isomer_shift_mm_per_s": null, "quadrupole_splitting_mm_per_s": 0.95, "Vzz_1e21_V_per_m2": 8.94, "asymmetry": 0.1, "Vzz_axis": "at 28° to its shortest bond (to La)"}, "Au2": {"isomer_shift_mm_per_s": null, "quadrupole_splitting_mm_per_s": -1.97, "Vzz_1e21_V_per_m2": -18.4, "asymmetry": 0.21, "Vzz_axis": "along a"}}}, "structure": {"cell": {"a": 5.152, "b": 9.356, "c": 7.543}, "sites": [["Ca", "2a", 0, 0.075, 0], ["La", "2a", 0, 0.3388, 0.3565], ["La", "2b", 0.5, 0.1656, 0.66], ["La", "2b", 0.5, 0.4145, 0.0126], ["Au", "2a", 0, 0.3422, 0.7626], ["Au", "2b", 0.5, 0.1508, 0.2571]], "relaxed_in": "r²SCAN", "starting_structure": "a calculated one from the Alexandria database"}, "ground_state": {"method": "r²SCAN", "program": "dft", "energy_above_hull_meV_per_atom": 12, "magnetic_order": "none"}, "notes_on_the_results": {"notes": ["The parameters are for atoms at rest. Velocities are for the γ ray of 77.3 keV. The splitting has the sign of eQVzz, for the ground level's tabulated quadrupole moment Q of +547 mb (Stone, IAEA, INDC(NDS)-0833, 2021). A site's number counts its element's sites in the structure's order.", "At Au1 the isomer shift comes out as +6.74 mm/s.", "At Au2 the isomer shift comes out as +6.83 mm/s.", "By Löwdin's projections in the DFT code, Au1's d orbitals hold 9.53 electrons, and dxy + dx²−y² − (dxz + dyz)/2 − dz² is +0.01, with z along the axis of Vzz; Au2's d orbitals hold 9.54 electrons, and dxy + dx²−y² − (dxz + dyz)/2 − dz² is −0.01, with z along the axis of Vzz. These counts move charge from anions to cations, so they compare only between sites with like neighbours, and to about 0.03 electron. A positive imbalance makes Vzz more positive, but uneven p orbitals, which aren't counted, often outweigh it.", "The isomer shift is against a source in Pt, from the density at the nucleus by a straight line that is fitted to the measured shifts of 12 sites. It misses those by nearly a fifth of their range, so the shift isn't given as a value."]}, "run_times": {"this_property": ["r²SCAN single point with electric field gradients (12 atoms, 540 k-points): 16 min on 4 vCPUs (Intel Xeon).", "r²SCAN single point with electric field gradients on a coarser k-mesh as a check (12 atoms, 240 k-points): 3.2 min on 4 vCPUs (Intel Xeon).", "r²SCAN single point (12 atoms, 240 k-points): 21 s on 16 vCPUs (AMD EPYC).", "Together these used 83 vCPU-minutes."]}}